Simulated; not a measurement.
{"formula": "Mg7Sn", "space_group": "I4/mmm", "property": "surface energy and work function", "of": {"face": "(1 0 1)", "terminations": ["Mg, with Mg at 0.54 Å, Mg at 1.08 Å, Mg at 1.62 Å, Mg at 2.15 Å, Mg at 2.71 Å and Sn at 3.25 Å beneath it as cut", "Mg, with Sn at 0.54 Å beneath it as cut"]}, "method": {"name": "r²SCAN on a slab", "program": "dft", "known_error": "In our r²SCAN tests, work functions were 0.2 eV too low on average and up to 0.7 (37 faces of 16 crystals), and five elements' mean surface energies within 21% of measurement; compounds' are untested."}, "notes": ["The surface stress is rough: in our test on one face of a metal, it went from 0.8 to 1.9 N/m with the mesh and the thickness.", "The cut breaks 33.8 Mg–Mg (3.15 to 3.21 Å) and 9.7 Mg–Sn (3.16 Å) bonds per nm², for the two new faces together.", "The slab's two sides differ, so its energy and stress are their means, and any pair of numbers is in the order of the terminations.", "The slab is bare and stoichiometric. A learned potential (PET-OMat) chose its cut and starting positions, from which r²SCAN relaxed it, with its middle held. A reconstruction may have been missed, and no other thickness was tried.", "The values leave out spin–orbit coupling."], "structure": {"cell": {"a": 4.476, "c": 17.97}, "sites": [["Mg", "2a", 0, 0, 0], ["Mg", "4e", 0, 0, 0.2479], ["Mg", "8g", 0, 0.5, 0.1243], ["Sn", "2b", 0, 0, 0.5]], "relaxed_in": "r²SCAN", "starting_structure": "a calculated one from the Alexandria database", "slab": {"atoms": 24, "thickness_A": 13.0, "surface_cell": {"a": 4.48, "b": 9.53, "gamma": 103.6}}}, "values": {"mean_surface_energy_J_per_m2": 0.79, "work_function_eV": [3.69, 3.73], "mean_tensile_surface_stress_averaged_over_directions_N_per_m": 1.0, "outer_atoms_move_out_from_slab_middle_A": [{"Mg": -0.14}, {"Mg": -0.06}]}, "ground_state": {"method": "r²SCAN", "program": "dft", "energy_above_hull_meV_per_atom": 42, "magnetic_order": "none"}, "notes_on_the_results": {"notes": ["Another cut of this face gives 0.81 J/m²."]}, "run_times": {"this_property": ["The learned potential PET-OMat, first guess at the structure, which DFT may not use (8 atoms): 9 s on 4 vCPUs (AMD EPYC).", "The learned potential PET-OMat, screening and relaxations of candidate slabs, 3 runs (at most 112 atoms): from 31 s (1 face) to 3.4 min (14 faces) on 16 vCPUs (AMD EPYC), summing to 4.7 min.", "r²SCAN relaxation in a fixed cell, 5 runs (cell with vacuum): from 10 s (16 atoms, 81 k-points, 4 steps) to 2.0 min (48 atoms, 20 k-points, 4 steps) on 16 vCPUs (Intel Xeon), summing to 4.5 min.", "r²SCAN single point, 7 runs: from 12 s (16 atoms, 169 k-points, cell with vacuum) to 2.1 min (48 atoms, 42 k-points, cell with vacuum) on 16 vCPUs (Intel Xeon), summing to 6.6 min.", "r²SCAN single point, 2 runs (8 atoms): 85 s (1,352 k-points) and 2.1 min (1,170 k-points) on 4 vCPUs (Intel Xeon).", "Together these used 4.5 vCPU-hours.", "These runs were for 5 cuts of its faces together."]}}